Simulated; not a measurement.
{"formula": "Na2NiV2O4F6·2H2O", "space_group": "P2_1/c", "property": "electric field gradients and quadrupole couplings", "method": {"name": "r²SCAN+U (U = 2.4 eV on Ni and 1 eV on V)", "program": "our DFT code", "known_error": "In our tests on 74 crystals, none a known magnet or with a U, 83 quadrupole couplings lay typically 10% from the measured ones, but small ones can be far off, and in four salts with nearly degenerate d orbitals Fe's Mössbauer splittings were mostly 1.6 to 3 times too large."}, "notes": ["The gradients are for atoms at rest. Vzz is the tensor's principal value of largest size. A coupling is the size of eQVzz/h, for the isotope's tabulated quadrupole moment Q (Stone, IAEA, INDC(NDS)-0833, 2021). A site's number counts its element's sites in the structure's order.", "The gradient at Ni is less sure than the known error says. In our repeats of gradients over 0.3 × 10²¹ V/m² that passed our other checks, our DFT code's and VASP's sizes differed by over a quarter at 17 of 48 sites of Ni and 12 of 44 of Ir, against 4% of all others.", "The gradients are those of the magnetic state, whose order, uneven filling of the orbitals or slight distortion can give a site a gradient or an asymmetry that the structure's symmetry forbids. Where it makes a site's atoms differ, the largest is given. An NQR line leaves out the hyperfine field of that order, which would split it.", "Our tests had no ²H. Where water or a CH₃, NH₃ or NH₄ group turns, a measured coupling is an average, and can be far smaller.", "The remaining notes are on the crystal's structure and ground state.", "In our tests on oxides of divalent Mn or Ni, the gap in r²SCAN with a U was mostly too narrow, by up to 1.8 eV.", "r²SCAN+U can choose the wrong magnetic order, or give one to a crystal that really has none."], "caution": "Some of these results are doubtful; see the notes after them.", "structure": {"cell": {"a": 8.148, "b": 5.217, "c": 10.263, "beta": 89.33}, "sites": [["Na", "4e", 0.4525, 0.0414, 0.8366], ["Ni", "2a", 0, 0, 0], ["V", "4e", 0.2875, 0.5314, 0.9905], ["O", "4e", 0.0447, 0.56, 0.6968], ["O", "4e", 0.1384, 0.1718, 0.5098], ["O", "4e", 0.2035, 0.6917, 0.449], ["H", "4e", -0.0072, 0.5944, 0.2579], ["H", "4e", 0.1616, 0.5687, 0.7153], ["F", "4e", 0.3216, 0.6238, 0.163], ["F", "4e", 0.3423, 0.0652, 0.3172], ["F", "4e", 0.4722, 0.2242, 0.5297]], "relaxed_in": "r²SCAN+U (U = 2.4 eV on Ni and 1 eV on V)", "starting_structure": "a calculated one from the Materials Project"}, "values": {"sites": {"Na": {"Vzz_1e21_V_per_m2": 0.79, "asymmetry": 0.16, "Vzz_axis": "at 81° to its shortest bond (to F)", "isotope": "23Na", "quadrupole_coupling_size_MHz": 1.98, "highest_NQR_line_MHz": 0.997}, "Ni": {"Vzz_1e21_V_per_m2": -2.38, "asymmetry": 0.47, "isotope": "61Ni", "quadrupole_coupling_size_MHz": 9.32, "highest_NQR_line_MHz": 4.82}, "V": {"Vzz_1e21_V_per_m2": -6.45, "asymmetry": 0.47, "isotope": "51V", "quadrupole_coupling_size_MHz": 8.11, "highest_NQR_line_MHz": 1.7}, "O1": {"Vzz_1e21_V_per_m2": -12.5, "asymmetry": 0.8, "isotope": "17O", "quadrupole_coupling_size_MHz": 7.72, "highest_NQR_line_MHz": 2.11}, "O2": {"Vzz_1e21_V_per_m2": -3.3, "asymmetry": 0.17, "isotope": "17O", "quadrupole_coupling_size_MHz": 2.05, "highest_NQR_line_MHz": 0.61}, "O3": {"Vzz_1e21_V_per_m2": -3.96, "asymmetry": 0.56, "isotope": "17O", "quadrupole_coupling_size_MHz": 2.45, "highest_NQR_line_MHz": 0.698}, "H1": {"Vzz_1e21_V_per_m2": 3.61, "asymmetry": 0.11, "isotope": "2H", "quadrupole_coupling_size_MHz": 0.249, "highest_NQR_line_MHz": 0.194}, "H2": {"Vzz_1e21_V_per_m2": 3.75, "asymmetry": 0.08, "isotope": "2H", "quadrupole_coupling_size_MHz": 0.259, "highest_NQR_line_MHz": 0.2}, "F1": {"Vzz_1e21_V_per_m2": 8.76, "asymmetry": 0.06}, "F2": {"Vzz_1e21_V_per_m2": 8.64, "asymmetry": 0.14}, "F3": {"Vzz_1e21_V_per_m2": 4.92, "asymmetry": 0.84}}}, "ground_state": {"method": "r²SCAN+U", "program": "our DFT code", "energy_above_hull_meV_per_atom": 0, "magnetic_order": "ferromagnetic", "kind_of_order_is_decided_in_this_method": false}, "notes_on_the_results": {"notes": ["Where the asymmetry is near 1, Vzz's sign and axis say little.", "The remaining notes are on the crystal's structure and ground state.", "The magnetic order is undecided, since the lowest states are too close to rank with confidence."]}, "run_times": {"this_property": ["Our DFT code, r²SCAN+U single point with electric field gradients (42 atoms, 96 k-points, spin-polarised): 85 s on 16 vCPUs (AMD EPYC)."]}}